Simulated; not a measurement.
{"formula": "NiCoCrO4", "space_group": "P4_122", "property": "a calculation that gave no result", "of": {"calculation": "the phonons' Boltzmann equation", "settings": {"functional": "r2SCAN+U", "temperature": 300, "grain": 100}}, "method": {"name": "the phonons' Boltzmann equation, for the crystal as relaxed in r²SCAN+U (U = 2.4 eV on Ni, 2.3 eV on Co and 1 eV on Cr)", "program": "dft"}, "notes": ["The remaining notes are on the crystal's structure and ground state.", "In our tests on oxides, the gap in r²SCAN with a U missed measured ones by 0.5 eV on average, and was about as often too wide as too narrow.", "r²SCAN+U can choose the wrong magnetic order, or give one to a crystal that really has none."], "structure": {"cell": {"a": 5.816, "c": 8.346}, "sites": [["Ni", "4a", 0, 0.251, 0], ["Co", "4c", 0.2453, 0.2453, 0.375], ["Cr", "4b", 0.5, 0.249, 0], ["O", "8d", 0.0134, 0.2574, 0.7544], ["O", "8d", 0.2591, 0.4886, 0.9872]], "relaxed_in": "r²SCAN+U (U = 2.4 eV on Ni, 2.3 eV on Co and 1 eV on Cr)", "starting_structure": "a calculated one from the Open Quantum Materials Database"}, "ground_state": {"method": "r²SCAN+U", "program": "dft", "energy_above_hull_meV_per_atom": 22, "magnetic_order": "ferrimagnetic"}, "notes_on_the_results": {"notes": ["The conductivity isn't settled, since the calculation of too many of the first displaced supercells failed."]}, "run_times": {"this_calculation": ["Drawing of randomly displaced supercells: 3 s on 4 vCPUs (AMD EPYC).", "r²SCAN+U single point, with its SCF unconverged, 2 runs (140 atoms, 18 k-points, spin-polarised): 1.7 to 2.5 h each on 32 vCPUs (Intel Xeon).", "r²SCAN+U single point, out of memory (140 atoms, 18 k-points, spin-polarised): 16 s on 32 vCPUs (Intel Xeon).", "r²SCAN+U single point, 3 runs (spin-polarised): from 6.8 min (84 atoms, 3×3×3 k-mesh) to 80 min (140 atoms, 18 k-points) on 16 vCPUs (Intel Xeon), summing to 1.7 h.", "Together these used 161 vCPU-hours."]}}